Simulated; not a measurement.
{"formula": "K3VMo3O13·2H2O", "space_group": "C2/m", "property": "refractive index and optical absorption", "method": {"name": "r²SCAN by independent particles, moved to HSE06's gap, without excitons, local fields, phonons or spin–orbit coupling", "program": "dft", "known_error": "In our tests on 54 crystals with direct gaps over 1.2 eV, it missed the refractive index measured below the gap by 3% on average, while Abbe numbers were about a quarter too high, and absorption near the edge was often only half the measured."}, "notes": ["The onsets share the error of HSE06's gap. In our tests on 35 oxides of early transition metals to which it gave over 4 eV, HSE06's gap was always wider than the measured one, mostly an edge of absorption, by 1.0 eV on average.", "The remaining notes are on the crystal's structure and ground state.", "In a chromate or an alkali metal's vanadate, the gap in r²SCAN can be too wide, as four were by 15 to 23% in our tests."], "values": {"refractive_index_at_long_wavelengths": 1.93, "electronic_permittivity": 3.74, "refractive_index_at_589_nm": 1.99, "refractive_index_at_589_nm_by_polarisation": {"along b": 1.97, "nearly perpendicular to the bc plane": 1.99, "at 4° from c": 2.0}, "birefringence_at_long_wavelengths": 0.035, "birefringence_at_589_nm": 0.035, "abbe_number": 25, "onset_of_direct_absorption_at_1_per_μm_eV": 4.5, "onset_above_band_gap_eV": 0.04, "onset_of_direct_absorption_at_10_per_μm_eV": 4.65, "direct_absorption_at_589_nm_per_μm": 0, "efficiency_of_an_ideal_solar_cell_0.5_μm_thick_by_direct_absorption_percent": 0.0}, "structure": {"cell": {"a": 14.711, "b": 12.765, "c": 9.295, "beta": 128.56}, "sites": [["K", "2a", 0, 0, 0], ["K", "2d", 0, 0.5, 0.5], ["K", "8j", 0.2143, 0.1943, 0.2712], ["V", "4i", 0.117, 0, 0.4932], ["Mo", "4i", 0.2715, 0, 0.9636], ["Mo", "8j", 0.066, 0.1763, 0.7275], ["O", "4i", 0.059, 0, 0.693], ["O", "4i", 0.1518, 0, 0.3591], ["O", "4i", 0.2359, 0, 0.11], ["O", "4i", 0.2507, 0, 0.7098], ["O", "4i", 0.4201, 0, 0.1048], ["O", "8j", 0.0386, 0.1754, 0.8826], ["O", "8j", 0.0796, 0.306, 0.6946], ["O", "8j", 0.0871, 0.1451, 0.4971], ["O", "8j", 0.1321, 0.3637, 0.3553], ["O", "8j", 0.2272, 0.1418, 0.883], ["H", "8j", 0.0491, 0.3741, 0.2664], ["H", "8j", 0.1655, 0.4156, 0.323]], "relaxed_in": "r²SCAN", "starting_structure": "a measured one from the Crystallography Open Database"}, "ground_state": {"method": "r²SCAN", "program": "dft", "energy_above_hull_meV_per_atom": 8, "magnetic_order": "none"}, "notes_on_the_results": {"notes": ["Every transition is moved up by 1.23 eV, which makes the least direct gap 4.46 eV, as in HSE06. That is also its band gap.", "The transition across r²SCAN's least direct gap, at Γ, is forbidden or nearly so: its Kane energy 2|p|²/m is under 0.01 eV. The first transition at that point whose mean Kane energy is 1 eV or more lies 0.99 eV higher.", "Some polarisation reaches 1 per μm at 4.47 eV, and at 4.95 eV all of them do, a spread of 0.48 eV. The first polarisation lies along b and the last along b, 0° apart. In between, the strongest absorption falls back to 0.91 per μm, at 4.56 eV.", "Up to 11 eV, the mean ε₂, smoothed by 0.1 eV, has peaks of 0.84 at 4.7 eV, 3.9 at 5.4 eV, 6.0 at 6.3 eV and 3.9 at 9.7 eV."]}, "run_times": {"this_property": ["HSE06 single point (52 atoms, 2×2×2 k-mesh): 17 s on 32 vCPUs (AMD EPYC).", "r²SCAN single point with independent-particle optics (52 atoms, 3×3×3 k-mesh, 365 bands, k·p interpolation between the k-points): 57 s on 16 vCPUs (AMD EPYC).", "r²SCAN single point with independent-particle optics (52 atoms, 3×3×3 k-mesh, 1 k-point for the optics, 119 empty bands): 29 s on 16 vCPUs (AMD EPYC).", "Together these used 32 vCPU-minutes."]}}